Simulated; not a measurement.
{"formula": "Fe3O4", "space_group": "Imma", "property": "vacancy", "of": {"defect": "Fe vacancy", "charge": 0}, "method": {"name": "r²SCAN+U (U = 2.5 eV on Fe) supercell, relaxed in a fixed cell", "program": "dft"}, "notes": ["Only the neutral defect was calculated, though in a crystal with a gap a charged one may cost less.", "An element's sites are numbered in the order in which the structure lists them.", "The remaining notes are on the crystal's structure and ground state.", "In our tests on oxides, the gap in r²SCAN with a U missed measured ones by 0.5 eV on average, and was about as often too wide as too narrow.", "r²SCAN+U can choose the wrong magnetic order, or give one to a crystal that really has none."], "caution": "Some of these results are doubtful; see the notes after them.", "structure": {"cell": {"a": 5.914, "b": 5.979, "c": 8.506}, "sites": [["Fe", "4a", 0, 0, 0], ["Fe", "4c", 0.25, 0.25, 0.25], ["Fe", "4e", 0, 0.25, 0.6309], ["O", "8h", 0, 0.0041, 0.2382], ["O", "8i", 0.2358, 0.25, 0.9982]], "relaxed_in": "r²SCAN+U (U = 2.5 eV on Fe)", "starting_structure": "a calculated one from the Materials Project"}, "values": {"formation_energy_with_its_atom_put_in_its_element_eV": null, "element_as": null, "change_of_net_moment_muB": null}, "ground_state": {"method": "r²SCAN+U", "program": "dft", "energy_above_hull_meV_per_atom": 0, "magnetic_order": "ferrimagnetic"}, "notes_on_the_results": {"notes": ["Another defect let the crystal relax to a form that is 3 meV per atom lower, so the crystal is unstable at 0 K.", "Its energy isn't settled. It changes how the orbitals are filled over 5.1 Å away, so the supercell has left the crystal's state. In a supercell of 84 atoms that repeats every 10.4 Å, the calculation gave 1.17 eV for the vacancy on Fe1, against Fe's fitted energy. The vacancy is set against the supercell relaxed without it, which lies 0.17 eV under the undistorted crystal. The cell's net moment changed by −2.00 μB. A lone vacancy's energy in this crystal may be very different, so nothing here counts as a value. A learned potential (PET-OMat) finds the crystal itself ready to distort, as DFT does, so DFT started from the undistorted crystal. There was no general search for other minima, and one may be lower. Two further starting structures for DFT, on one of the sites, had a new bond between two of the vacancy's anions. Those gave no clearly lower form."]}, "run_times": {"this_property": ["The learned potential PET-OMat, relaxations of a supercell with a vacancy (83 atoms, 3 defect positions): 2.1 min on 16 vCPUs (AMD EPYC).", "r²SCAN+U relaxation in a fixed cell, 17 runs (16 k-points, spin-polarised): from 3.5 min (83 atoms, 9 steps) to 32 min (83 atoms, 14 steps) on 16 vCPUs (AMD EPYC), summing to 5.2 h.", "r²SCAN+U single point, 5 runs (spin-polarised): from 17 s (14 atoms, 96 k-points) to 9.1 min (83 atoms, 60 k-points) on 16 vCPUs (AMD EPYC), summing to 21 min.", "r²SCAN+U relaxation in a fixed cell, with its SCF unconverged (83 atoms, 16 k-points, spin-polarised): 30 min on 16 vCPUs (AMD EPYC).", "Together these used 97 vCPU-hours.", "Its runs, timed or not, include those on the perfect crystal, but not any shared ones behind its element's energy."]}}